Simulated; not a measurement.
{"material": "amorphous SiO₂/largely crystalline HfO₂ with an oxide layer of 75% Ca and 25% La", "family": "dipole layers between amorphous silica and largely crystalline hafnia", "design": {"dopant": "La", "codopant": "Ca", "share": 75}, "added_cations_1e14_per_cm2": {"Ca": 5.44, "La": 1.81}, "method": "Learned potentials made this structure. NEP89 quenched the two films, and PET-MAD relaxed them, and then, with every mass set to 25 u, melted the middle of the stack at 5000 K, held it at 3200 K for 4.5 ps, cooled it to 1400 K in 9 ps and then to 100 K, and relaxed it. r²SCAN at 500 eV (PAW, Γ point, dipole correction) then relaxed it for up to 12 steps, towards 0.12 eV/Å. Atoms tagged 0 stayed where the potentials put them, and those tagged 2 moved as one body. The undoped stacks' and crystalline oxides' values were calculated beforehand in the DFT code, with the same PAW files. A threshold shift is the vacuum step of a blank, which is the same stack with a layer of HfO₂, less this stack's.", "check_against_measurements": "This method missed its check: for six elements, differences between mean shifts were 0.32 V off, where 0.25 was allowed and predicting no change gives 0.44. That supports a large change's direction, and not its size. The other quantities are unchecked. No measured shift was compared for Ca.", "limits": "There is no silicon channel, gate metal or fixed charge, and the layer was put at the interface by hand. The potentials have no explicit long-range electrostatics. PET-MAD's energies favour large dipoles more than r²SCAN's do, so it probably exaggerates differences between layers. The slab's free faces can set its gap. The melt's height is fixed by an assumed volume for each oxide, which the added thickness mostly repeats.", "note": "This is one small glass. Its step scatters from glass to glass by 0.6 to 1.2 V, depending on the layer, so only the mean of many is a prediction. A state's shares are as the DFT code divides it among the atoms, and another division would give other shares.", "zero_of_the_shifts": "The blank only adds HfO₂ to HfO₂, which should shift nothing, yet its vacuum step lies 0.26 ± 0.05 V from that of the stack with no layer, for an unknown cause. So the zero of these shifts is unsure by about that much, and those from the blank were mostly more negative than the measured ones.", "threshold_shift_of_all_cells_V": {"mean": -0.811, "standard_error": 0.077, "cells": 128, "mean_from_the_stack_with_no_layer": -0.547}, "r2SCAN": {"vacuum_step_hafnia_less_silica_eV": -0.88, "slab_gap_eV": 3.566, "highest_filled_state_shares": {"O": 0.94, "Si": 0.0, "Hf": 0.06, "Ca": 0.0, "La": 0.0}, "lowest_empty_state_shares": {"O": 0.46, "Si": 0.0, "Hf": 0.54, "Ca": 0.0, "La": 0.0}, "threshold_shift_V": -0.795, "largest_force_left_eV_per_angstrom": 0.114, "dopants": {"Ca": {"effective_coordination_number": 4.86, "oxygen_bond_angstrom": 2.339, "share_of_its_oxygens_on_Si": 0.59, "share_of_its_oxygens_on_Hf": 0.45}, "La": {"effective_coordination_number": 6.31, "oxygen_bond_angstrom": 2.451, "share_of_its_oxygens_on_Si": 0.08, "share_of_its_oxygens_on_Hf": 0.85}}, "Si_O_Si_bridges": 43, "oxygens_on_one_Si": 10, "O_O_bonds": 0}, "structure_from_the_learned_potentials": {"cell_angstrom": [10.5, 10.5, 29.0], "elements": "O O O Si O O O Si Si Si O O O O Si O O O O O O O O O O Si Si O O O Si Si O Si O O Si O O O Si Si Si O Si O O Si O O O O O O O O Si O Si O O Si Si O Si O Si Si O Si O O O Hf O O Hf O O Hf O O O Hf O O Hf Hf Hf O O Hf Hf O O O Hf Hf O O O O O O O Hf O Hf Hf Hf O O O O O O O Hf O O Hf O O Hf O Hf O O O Hf Hf O Hf O O O O O O O O Hf Hf O O O Ca O O O Ca Ca O Ca Ca La O O Ca O La", "tags": "10011101101011011000001010011010111000100000101001110010001011000011011122122111111212222111221121222212211112121222111122112111111121211222212111111111111111111", "positions_angstrom": [[6.609, 2.273, 12.434], [8.244, 7.063, 5.165], [1.873, 1.411, 6.984], [8.078, 10.353, 13.588], [1.203, 6.69, 12.589], [2.242, 6.33, 10.208], [1.326, 9.439, 7.253], [7.296, 6.45, 10.857], [9.651, 2.509, 9.599], [7.905, 9.722, 8.46], [8.94, 3.614, 12.328], [9.821, 8.393, 6.443], [8.745, 6.57, 11.506], [2.736, 1.014, 11.448], [4.308, 3.884, 6.373], [4.861, 10.008, 10.996], [4.594, 3.91, 10.668], [9.495, 9.501, 8.79], [7.973, 9.884, 5.25], [5.726, 4.216, 5.65], [7.394, 2.097, 5.517], [3.8, 10.243, 7.478], [1.664, 3.157, 12.532], [7.485, 3.846, 7.566], [7.418, 5.894, 9.317], [7.238, 3.66, 5.954], [0.405, 1.994, 6.733], [0.311, 2.006, 10.61], [6.399, 5.364, 11.669], [1.698, 5.361, 7.72], [6.345, 9.341, 11.067], [2.68, 9.256, 8.101], [2.267, 3.428, 9.948], [3.24, 9.967, 11.034], [8.334, 1.932, 10.352], [7.784, 0.582, 7.579], [1.443, 4.853, 6.189], [3.001, 4.612, 5.679], [6.891, 0.212, 14.704], [8.394, 4.509, 5.175], [8.338, 4.94, 8.424], [3.43, 1.327, 7.374], [1.965, 6.646, 8.659], [0.536, 7.417, 8.716], [5.223, 10.347, 14.985], [4.382, 4.26, 7.977], [9.409, 4.157, 9.446], [0.031, 8.687, 7.846], [7.431, 8.528, 7.422], [2.48, 9.753, 9.614], [4.441, 10.278, 13.631], [7.292, 9.672, 12.347], [0.649, 3.451, 6.097], [0.347, 5.81, 5.386], [7.063, 9.945, 9.765], [4.195, 2.248, 6.286], [9.213, 5.822, 5.701], [9.158, 5.789, 7.328], [4.851, 4.926, 11.983], [9.852, 1.128, 5.853], [3.884, 6.23, 12.082], [1.787, 2.38, 11.152], [8.248, 0.815, 6.026], [3.086, 7.684, 8.04], [8.273, 8.459, 6.006], [10.147, 2.132, 8.129], [2.501, 7.009, 11.727], [3.802, 3.461, 9.33], [3.798, 1.894, 8.846], [8.108, 2.276, 11.965], [2.773, 8.629, 11.824], [6.328, 7.753, 10.849], [9.236, 0.976, 21.559], [5.312, 9.813, 22.26], [7.192, 5.207, 16.186], [4.038, 2.67, 23.458], [5.511, 6.134, 21.947], [5.898, 9.505, 20.163], [9.601, 7.723, 21.091], [5.395, 4.903, 17.209], [9.738, 2.922, 16.229], [5.869, 5.221, 19.052], [4.638, 1.117, 15.83], [2.932, 7.696, 23.204], [1.308, 8.801, 16.513], [1.144, 4.346, 21.765], [5.405, 2.6, 21.917], [7.865, 0.934, 23.096], [0.474, 6.342, 21.747], [9.451, 0.412, 17.178], [1.3, 9.654, 19.829], [7.414, 0.725, 19.647], [2.691, 4.349, 23.067], [3.492, 9.651, 23.653], [8.933, 3.806, 21.225], [1.83, 1.371, 17.641], [0.073, 2.544, 22.024], [3.875, 2.096, 17.485], [6.111, 8.082, 22.749], [6.96, 5.921, 23.445], [3.898, 4.253, 21.422], [6.426, 4.319, 21.54], [5.764, 2.949, 17.239], [8.826, 9.454, 23.058], [1.237, 8.291, 22.295], [2.241, 4.718, 18.851], [6.663, 0.292, 17.884], [5.261, 9.272, 18.308], [7.485, 4.096, 19.679], [8.086, 7.555, 22.619], [0.574, 1.933, 19.99], [9.234, 2.603, 23.577], [3.554, 8.232, 18.152], [1.56, 2.679, 23.63], [1.662, 6.105, 23.508], [1.216, 0.687, 22.089], [6.84, 7.944, 17.941], [6.756, 7.269, 15.772], [8.703, 9.68, 19.938], [8.625, 5.634, 18.849], [10.323, 9.784, 21.496], [3.965, 7.723, 21.546], [6.211, 2.495, 19.923], [9.905, 9.147, 16.442], [6.249, 10.49, 23.835], [1.598, 7.959, 18.554], [7.233, 6.845, 20.905], [0.567, 4.005, 18.308], [4.89, 4.161, 13.368], [2.364, 0.942, 19.806], [10.478, 2.072, 17.966], [4.013, 0.44, 18.664], [7.998, 4.247, 22.943], [8.829, 7.524, 15.969], [6.529, 0.872, 21.531], [1.567, 6.399, 19.976], [8.447, 2.407, 18.738], [6.759, 2.686, 23.426], [9.39, 5.979, 22.955], [3.915, 0.874, 21.582], [4.116, 5.962, 23.466], [8.297, 7.612, 19.294], [2.791, 1.07, 23.228], [3.086, 2.82, 19.359], [7.132, 7.049, 13.929], [9.762, 5.201, 14.417], [9.432, 7.294, 13.563], [4.917, 6.422, 16.028], [9.237, 9.544, 14.372], [8.855, 1.194, 13.044], [3.168, 7.657, 15.871], [4.506, 1.974, 12.932], [1.792, 6.225, 17.426], [10.425, 3.098, 14.013], [10.493, 5.125, 11.456], [9.836, 5.426, 16.701], [10.017, 8.01, 18.214], [3.457, 4.144, 17.25], [7.337, 4.797, 13.703], [5.301, 9.025, 15.949], [7.557, 1.872, 16.407]]}, "structure_after_r2SCAN": {"cell_angstrom": [10.5, 10.5, 29.0], "elements": "O O O Si O O O Si Si Si O O O O Si O O O O O O O O O O Si Si O O O Si Si O Si O O Si O O O Si Si Si O Si O O Si O O O O O O O O Si O Si O O Si Si O Si O Si Si O Si O O O Hf O O Hf O O Hf O O O Hf O O Hf Hf Hf O O Hf Hf O O O Hf Hf O O O O O O O Hf O Hf Hf Hf O O O O O O O Hf O O Hf O O Hf O Hf O O O Hf Hf O Hf O O O O O O O O Hf Hf O O O Ca O O O Ca Ca O Ca Ca La O O Ca O La", "tags": "10011101101011011000001010011010111000100000101001110010001011000011011122122111111212222111221121222212211112121222111122112111111121211222212111111111111111111", "positions_angstrom": [[6.472, 2.089, 12.256], [8.244, 7.063, 5.165], [1.873, 1.411, 6.984], [8.013, 10.279, 13.516], [1.158, 6.678, 12.558], [2.268, 6.313, 10.195], [1.326, 9.439, 7.253], [7.241, 6.419, 10.824], [9.627, 2.506, 9.586], [7.905, 9.722, 8.46], [8.792, 3.527, 12.281], [9.821, 8.393, 6.443], [8.693, 6.538, 11.47], [2.697, 0.993, 11.44], [4.308, 3.884, 6.373], [4.82, 9.965, 10.933], [4.527, 3.91, 10.674], [9.495, 9.501, 8.79], [7.973, 9.884, 5.25], [5.726, 4.216, 5.65], [7.394, 2.097, 5.517], [3.8, 10.243, 7.478], [1.63, 3.144, 12.51], [7.485, 3.846, 7.566], [7.382, 5.879, 9.287], [7.238, 3.66, 5.954], [0.405, 1.994, 6.733], [0.266, 2.001, 10.623], [6.351, 5.333, 11.639], [1.698, 5.361, 7.72], [6.292, 9.29, 11.016], [2.68, 9.256, 8.101], [2.226, 3.398, 9.91], [3.206, 9.942, 11.031], [8.299, 1.884, 10.266], [7.784, 0.582, 7.579], [1.443, 4.853, 6.189], [3.001, 4.612, 5.679], [6.818, 0.132, 14.612], [8.394, 4.509, 5.175], [8.338, 4.94, 8.424], [3.43, 1.327, 7.374], [1.965, 6.646, 8.659], [0.536, 7.417, 8.716], [5.155, 10.272, 14.887], [4.382, 4.26, 7.977], [9.391, 4.155, 9.455], [0.031, 8.687, 7.846], [7.431, 8.528, 7.422], [2.446, 9.754, 9.608], [4.353, 10.194, 13.546], [7.256, 9.552, 12.295], [0.649, 3.451, 6.097], [0.347, 5.81, 5.386], [7.043, 9.923, 9.75], [4.195, 2.248, 6.286], [9.213, 5.822, 5.701], [9.158, 5.789, 7.328], [4.816, 4.894, 11.992], [9.852, 1.128, 5.853], [3.836, 6.186, 12.136], [1.757, 2.365, 11.128], [8.248, 0.815, 6.026], [3.086, 7.684, 8.04], [8.273, 8.459, 6.006], [10.147, 2.132, 8.129], [2.474, 6.977, 11.718], [3.775, 3.458, 9.322], [3.798, 1.894, 8.846], [7.988, 2.186, 11.869], [2.742, 8.593, 11.8], [6.258, 7.708, 10.769], [9.187, 0.84, 21.444], [5.263, 9.677, 22.145], [7.142, 5.135, 16.062], [3.989, 2.534, 23.343], [5.462, 5.998, 21.832], [5.843, 9.366, 20.06], [9.554, 7.588, 20.976], [5.356, 4.826, 17.104], [9.659, 2.846, 16.123], [5.803, 5.128, 18.955], [4.608, 1.086, 15.693], [2.882, 7.56, 23.089], [1.244, 8.698, 16.401], [1.095, 4.21, 21.65], [5.356, 2.464, 21.802], [7.816, 0.798, 22.98], [0.425, 6.207, 21.632], [9.419, 0.323, 17.094], [1.249, 9.53, 19.711], [7.389, 0.606, 19.542], [2.642, 4.213, 22.952], [3.443, 9.515, 23.538], [8.884, 3.675, 21.103], [1.797, 1.285, 17.513], [0.024, 2.409, 21.909], [3.858, 2.006, 17.398], [6.062, 7.946, 22.634], [6.911, 5.785, 23.33], [3.849, 4.118, 21.307], [6.377, 4.183, 21.425], [5.752, 2.875, 17.179], [8.776, 9.319, 22.943], [1.188, 8.155, 22.18], [2.209, 4.605, 18.739], [6.618, 0.177, 17.786], [5.212, 9.164, 18.209], [7.424, 3.972, 19.569], [8.038, 7.419, 22.504], [0.523, 1.794, 19.871], [9.185, 2.468, 23.462], [3.488, 8.152, 18.042], [1.512, 2.543, 23.514], [1.613, 5.969, 23.393], [1.166, 0.552, 21.974], [6.811, 7.848, 17.829], [6.705, 7.197, 15.69], [8.658, 9.542, 19.82], [8.562, 5.502, 18.702], [10.274, 9.648, 21.381], [3.916, 7.588, 21.431], [6.159, 2.364, 19.81], [9.856, 9.048, 16.377], [6.2, 10.355, 23.72], [1.551, 7.833, 18.458], [7.191, 6.7, 20.791], [0.532, 3.903, 18.198], [4.904, 4.102, 13.363], [2.327, 0.814, 19.691], [10.447, 1.975, 17.866], [3.976, 0.335, 18.552], [7.949, 4.111, 22.828], [8.792, 7.431, 15.848], [6.48, 0.736, 21.416], [1.526, 6.277, 19.862], [8.401, 2.288, 18.641], [6.71, 2.55, 23.31], [9.341, 5.844, 22.84], [3.866, 0.738, 21.466], [4.068, 5.826, 23.351], [8.245, 7.476, 19.194], [2.742, 0.934, 23.113], [3.036, 2.703, 19.256], [7.07, 7.011, 13.846], [9.736, 5.122, 14.24], [9.382, 7.285, 13.502], [4.861, 6.366, 15.965], [9.182, 9.506, 14.317], [8.759, 1.125, 12.958], [3.093, 7.558, 15.758], [4.414, 1.938, 12.954], [1.758, 6.117, 17.299], [10.336, 2.969, 13.935], [10.417, 5.055, 11.577], [9.813, 5.337, 16.584], [9.971, 7.87, 18.111], [3.432, 4.037, 17.143], [7.331, 4.772, 13.655], [5.237, 8.963, 15.862], [7.516, 1.778, 16.317]]}, "run_times": ["melt and quench of 2 cells with the learned potential PET-MAD, 64 runs (161 atoms): 1,942 to 5,912 s each on 4 vCPUs (AMD EPYC, Intel Xeon).", "r²SCAN relaxation, 128 runs (161 atoms): 113 to 760 s each on 16 vCPUs (AMD EPYC, Intel Xeon).", "HSE06 single point, 4 runs (161 atoms): 579 to 783 s each on 16 vCPUs (AMD EPYC, Intel Xeon)."]}